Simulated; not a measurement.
{"formula": "C24H12B2N4O4", "space_group": "P-1", "property": "band gap", "method": {"name": "HSE06, without phonons or spin–orbit coupling, but for the values that name the coupling", "program": "dft", "known_error": ""}, "notes": ["HSE06's band edges were sought on its k-mesh, at points where the ground state's bands lie at or near their edges, and where its own levels pointed to a narrower gap. So a place that symmetry doesn't fix is usually taken from those bands, and is only rough.", "Coordinates of k are in the reciprocal axes of the conventional cell."], "structure": {"cell": {"a": 7.057, "b": 8.482, "c": 9.047, "alpha": 68.12, "beta": 83.23, "gamma": 74.91}, "sites": [["C", "2i", 0.0145, 0.047, 0.2958], ["C", "2i", 0.0545, 0.8673, 0.3643], ["C", "2i", 0.0803, 0.3851, 0.8771], ["C", "2i", 0.1709, 0.1232, 0.2879], ["C", "2i", 0.2387, 0.7675, 0.4219], ["C", "2i", 0.2865, 0.3474, 0.8864], ["C", "2i", 0.2987, 0.0343, 0.9743], ["C", "2i", 0.3557, 0.0231, 0.3456], ["C", "2i", 0.3713, 0.4927, 0.8432], ["C", "2i", 0.3939, 0.1748, 0.9408], ["C", "2i", 0.3942, 0.8412, 0.414], ["C", "2i", 0.4, 0.8657, 0.0324], ["H", "2i", 0.1305, 0.8756, 0.7456], ["H", "2i", 0.1491, 0.264, 0.2363], ["H", "2i", 0.1439, 0.066, 0.9503], ["H", "2i", 0.3285, 0.7598, 0.0559], ["H", "2i", 0.4714, 0.089, 0.3359], ["H", "2i", 0.4634, 0.238, 0.54], ["B", "2i", 0.0416, 0.5911, 0.4686], ["O", "2i", 0.0707, 0.2414, 0.6072], ["O", "2i", 0.2324, 0.5945, 0.4881], ["N", "2i", 0.089, 0.5881, 0.1273], ["N", "2i", 0.436, 0.6145, 0.8059]], "relaxed_in": "r²SCAN+rVV10", "starting_structure": "a measured one from the Crystallography Open Database"}, "values": {"band_gap_eV": 1.44, "gap_type": "indirect, but nearly direct", "valence_top_at": "Γ", "conduction_bottom_at": "near k = (−0.15, 0.29, 0.28)", "least_direct_gap_eV": 1.47, "least_direct_gap_at": "zone-boundary point k = (0, 0.5, 0.5)", "band_gap_with_spin_orbit_eV": 1.44}, "ground_state": {"method": "r²SCAN+rVV10", "program": "dft", "energy_above_hull_meV_per_atom": 396, "band_gap_eV": 0.86, "magnetic_order": "none"}, "notes_on_the_results": {"notes": ["Spin–orbit coupling doesn't change the gap in r²SCAN on this structure, and so is taken not to change HSE06's.", "The remaining notes are on the crystal's structure and ground state.", "Its volume ends 6% smaller than in the measured structure from which it began. The calculation leaves out thermal and zero-point expansion."]}, "run_times": {"this_property": ["HSE06 single point with band energies (46 atoms, 36 k-points, bands at 9 k-points): 25 s on 32 vCPUs (AMD EPYC).", "r²SCAN single point, 2 runs (46 atoms): 6 s (24 k-points) and 15 s (80 k-points) on 16 vCPUs (AMD EPYC).", "r²SCAN single point with band energies, 3 runs (46 atoms, 60 k-points): from 12 s (bands at 15 k-points) to 25 s (bands at 60 k-points) on 16 vCPUs, summing to 61 s.", "r²SCAN+SOC single point with band energies (46 atoms, 36 k-points, with a search for the band edges over many further k-points): 34 s on 16 vCPUs (AMD EPYC).", "Together these used 44 vCPU-minutes.", "Of these, the runs added for a study of the band edges with spin–orbit coupling (methods run: r²SCAN, r²SCAN+SOC) used 31 vCPU-minutes.", "A calculation may also rest on runs that weren't added for it."]}}